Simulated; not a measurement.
{"formula": "Sr2YAlS5", "space_group": "Cmc2_1", "property": "Raman spectrum", "method": {"name": "harmonic modes at Γ, from force constants, Born charges and Raman tensors by perturbation theory in r²SCAN, with Placzek's formula for a powder's areas at 532 nm and 300 K, off resonance", "program": "The DFT code, with our own scripts for the modes, their symmetries and their areas", "known_error": "In our tests on 40 insulators, half of 110 measured Raman lines were met within 1.4%, and nine in ten within 7%; the line of largest area was the one that is measured strongest in 8 of 10 crystals (whose spectra we took from memory), and no efficiency was set against a measured one."}, "notes": ["Strongest means of largest area. Widths aren't calculated, and a narrow line may stand taller.", "Only a few kinds of bond are examined in naming a mode's motion, so it may also stretch others.", "Polar modes are given at their transverse frequencies, with only the Raman area that is scattered within about 15 cm⁻¹ of those. Their longitudinal and oblique waves scatter at other frequencies, and are left out of the lines, the total and the shares.", "Stability away from Γ wasn't calculated.", "The remaining notes are on the crystal's structure and ground state.", "The gap in r²SCAN is typically 20 to 30% too narrow, by our tests."], "caution": "Some of these results are doubtful; see the notes after them.", "structure": {"cell": {"a": 3.943, "b": 17.657, "c": 12.423}, "sites": [["Sr", "4a", 0, 0.1146, 0], ["Sr", "4a", 0, 0.1262, 0.3548], ["Y", "4a", 0, 0.2066, 0.6523], ["Al", "4a", 0, 0.4437, 0.253], ["S", "4a", 0, 0.0427, 0.6549], ["S", "4a", 0, 0.2935, 0.0056], ["S", "4a", 0, 0.3196, 0.3066], ["S", "4a", 0, 0.3547, 0.6745], ["S", "4a", 0, 0.4975, 0.9086]], "relaxed_in": "r²SCAN", "starting_structure": "a calculated one from the Alexandria database"}, "values": {"lines_allowed_by_symmetry": 51, "strongest_line_cm-1": 316, "strongest_line_percent_of_area": 24, "strongest_line_efficiency_1e-9_per_cm_per_sr": 180, "total_efficiency_1e-9_per_cm_per_sr": 730, "lines": [{"frequency_cm-1": 54, "symmetry": "A1", "area_percent_of_strongest": 16, "kinetic_energy_and_motion": "S 39%, Sr 32%, Y 23%"}, {"frequency_cm-1": 62, "symmetry": "B2", "area_percent_of_strongest": 2, "kinetic_energy_and_motion": "Sr 67%, Y 19%"}, {"frequency_cm-1": 64, "symmetry": "A1", "area_percent_of_strongest": 3, "kinetic_energy_and_motion": "Sr 63%, S 22%"}, {"frequency_cm-1": 71, "symmetry": "A2", "area_percent_of_strongest": "<1", "kinetic_energy_and_motion": "Y 50%, S 30%, Sr 17%"}, {"frequency_cm-1": 82, "symmetry": "A2", "area_percent_of_strongest": 5, "kinetic_energy_and_motion": "Sr 69%, S 20%"}, {"frequency_cm-1": 82, "symmetry": "B2", "area_percent_of_strongest": "<1", "kinetic_energy_and_motion": "Sr 43%, S 32%, Y 20%"}, {"frequency_cm-1": 84, "symmetry": "A2", "area_percent_of_strongest": 1, "kinetic_energy_and_motion": "Sr 81%, S 15%"}, {"frequency_cm-1": 89, "symmetry": "B1", "area_percent_of_strongest": 3, "kinetic_energy_and_motion": "Sr 41%, Y 37%, S 21%"}, {"frequency_cm-1": 91, "symmetry": "A1", "area_percent_of_strongest": 26, "kinetic_energy_and_motion": "Sr 69%"}, {"frequency_cm-1": 101, "symmetry": "A1", "area_percent_of_strongest": 4, "kinetic_energy_and_motion": "S 46%, Sr 33%"}, {"frequency_cm-1": 104, "symmetry": "B1", "area_percent_of_strongest": "<1", "kinetic_energy_and_motion": "Sr 95%"}, {"frequency_cm-1": 104, "symmetry": "B2", "area_percent_of_strongest": 2, "kinetic_energy_and_motion": "Sr 48%, S 31%"}, {"frequency_cm-1": 111, "symmetry": "B2", "area_percent_of_strongest": 1, "kinetic_energy_and_motion": "Sr 67%, S 21%"}, {"frequency_cm-1": 116, "symmetry": "B2", "area_percent_of_strongest": 2, "kinetic_energy_and_motion": "S 38%, Sr 38%"}, {"frequency_cm-1": 123, "symmetry": "A1", "area_percent_of_strongest": 7, "kinetic_energy_and_motion": "Sr 59%, S 27%"}, {"frequency_cm-1": 131, "symmetry": "B1", "area_percent_of_strongest": 3, "kinetic_energy_and_motion": "S 49%, Al 31%"}, {"frequency_cm-1": 132, "symmetry": "A1", "area_percent_of_strongest": 4, "kinetic_energy_and_motion": "S 48%, Sr 30%"}, {"frequency_cm-1": 139, "symmetry": "A2", "area_percent_of_strongest": "<1", "kinetic_energy_and_motion": "S 40%, Al 31%, Y 18%"}, {"frequency_cm-1": 142, "symmetry": "B2", "area_percent_of_strongest": "<1", "kinetic_energy_and_motion": "Sr 41%, S 27%, Al 17%"}, {"frequency_cm-1": 156, "symmetry": "A1", "area_percent_of_strongest": 4, "kinetic_energy_and_motion": "S 45%, Sr 40%"}, {"frequency_cm-1": 165, "symmetry": "B2", "area_percent_of_strongest": 8, "kinetic_energy_and_motion": "S 64%, Sr 18%"}, {"frequency_cm-1": 175, "symmetry": "B2", "area_percent_of_strongest": 6, "kinetic_energy_and_motion": "S 68%, Y 21%"}, {"frequency_cm-1": 180, "symmetry": "B1", "area_percent_of_strongest": 6, "kinetic_energy_and_motion": "S 90%"}, {"frequency_cm-1": 182, "symmetry": "A2", "area_percent_of_strongest": 13, "kinetic_energy_and_motion": "S 89%"}, {"frequency_cm-1": 184, "symmetry": "A1", "area_percent_of_strongest": 2, "kinetic_energy_and_motion": "S 58%, Y 22%"}, {"frequency_cm-1": 193, "symmetry": "A2", "area_percent_of_strongest": 2, "kinetic_energy_and_motion": "S 88%"}, {"frequency_cm-1": 195, "symmetry": "B1", "area_percent_of_strongest": "<1", "kinetic_energy_and_motion": "S 84%"}, {"frequency_cm-1": 202, "symmetry": "A1", "area_percent_of_strongest": "<1", "kinetic_energy_and_motion": "S 75%"}, {"frequency_cm-1": 205, "symmetry": "B2", "area_percent_of_strongest": 6, "kinetic_energy_and_motion": "S 78%"}, {"frequency_cm-1": 209, "symmetry": "A2", "area_percent_of_strongest": 13, "kinetic_energy_and_motion": "S 86%"}, {"frequency_cm-1": 210, "symmetry": "B1", "area_percent_of_strongest": 3, "kinetic_energy_and_motion": "S 84%"}, {"frequency_cm-1": 221, "symmetry": "A1", "area_percent_of_strongest": 8, "kinetic_energy_and_motion": "S 85%"}, {"frequency_cm-1": 226, "symmetry": "B2", "area_percent_of_strongest": 3, "kinetic_energy_and_motion": "S 87%"}, {"frequency_cm-1": 229, "symmetry": "A1", "area_percent_of_strongest": 16, "kinetic_energy_and_motion": "S 72%, Y 22%"}, {"frequency_cm-1": 230, "symmetry": "B2", "area_percent_of_strongest": 7, "kinetic_energy_and_motion": "S 83%"}, {"frequency_cm-1": 236, "symmetry": "A2", "area_percent_of_strongest": 3, "kinetic_energy_and_motion": "S 85%"}, {"frequency_cm-1": 236, "symmetry": "B1", "area_percent_of_strongest": 2, "kinetic_energy_and_motion": "S 88%"}, {"frequency_cm-1": 265, "symmetry": "A1", "area_percent_of_strongest": 21, "kinetic_energy_and_motion": "S 92%"}, {"frequency_cm-1": 270, "symmetry": "B2", "area_percent_of_strongest": 7, "kinetic_energy_and_motion": "S 79%, Y 16%"}, {"frequency_cm-1": 270, "symmetry": "A1", "area_percent_of_strongest": 8, "kinetic_energy_and_motion": "S 80%, Y 20%"}, {"frequency_cm-1": 294, "symmetry": "B2", "area_percent_of_strongest": 11, "kinetic_energy_and_motion": "S 92%"}, {"frequency_cm-1": 298, "symmetry": "A1", "area_percent_of_strongest": 41, "kinetic_energy_and_motion": "S 94%"}, {"frequency_cm-1": 302, "symmetry": "B2", "area_percent_of_strongest": "<1", "kinetic_energy_and_motion": "S 79%"}, {"frequency_cm-1": 315, "symmetry": "B2", "area_percent_of_strongest": 2, "kinetic_energy_and_motion": "S 93%"}, {"frequency_cm-1": 316, "symmetry": "A1", "area_percent_of_strongest": 100, "kinetic_energy_and_motion": "S 92%"}, {"frequency_cm-1": 356, "symmetry": "A2", "area_percent_of_strongest": "<1", "kinetic_energy_and_motion": "Al 53%, S 47%; stretches Al–S"}, {"frequency_cm-1": 357, "symmetry": "B1", "area_percent_of_strongest": 3, "kinetic_energy_and_motion": "Al 53%, S 47%; stretches Al–S"}, {"frequency_cm-1": 403, "symmetry": "B2", "area_percent_of_strongest": 3, "kinetic_energy_and_motion": "Al 56%, S 41%; stretches Al–S"}, {"frequency_cm-1": 405, "symmetry": "A1", "area_percent_of_strongest": 7, "kinetic_energy_and_motion": "Al 58%, S 41%; stretches Al–S"}, {"frequency_cm-1": 496, "symmetry": "A1", "area_percent_of_strongest": 21, "kinetic_energy_and_motion": "Al 64%, S 35%; stretches Al–S"}, {"frequency_cm-1": 515, "symmetry": "B2", "area_percent_of_strongest": 5, "kinetic_energy_and_motion": "Al 63%, S 37%; stretches Al–S"}], "optical_modes_by_where_symmetry_allows_them": {"Raman": "9A2", "Raman and infrared": "17A1 + 8B1 + 17B2"}, "mean_electronic_permittivity": 4.84}, "ground_state": {"method": "r²SCAN", "program": "dft", "energy_above_hull_meV_per_atom": 20, "magnetic_order": "none"}, "notes_on_the_results": {"notes": ["In the vibration at 316 cm⁻¹, with the largest move of an atom taken as 0.1 Å, the first-order changes of length include +0.03 to +0.08 Å for Al–S (2.19 to 2.33 Å long, and changing most at 2.33), −0.02 to +0.03 Å for Y–S (2.63 to 2.90 Å long, and changing most at 2.90) and −0.08 to +0.03 Å for Sr–S (2.98 to 3.47 Å long, and changing most at 3.38).", "For the three strongest lines, the sites with at least 15% of the kinetic energy are: S1 (38%), S3 (27%) and S5 (25%) in the A1 line at 316 cm⁻¹; S4 (42%) and S2 (28%) in the A1 line at 298 cm⁻¹; Sr1 (50%) and Sr2 (19%) in the A1 line at 91 cm⁻¹. An element's sites are numbered in the structure's order.", "With a least direct gap of only 2.74 eV in r²SCAN, the Raman strengths are rough, and in our test a gap of 1.2 eV gave ZnO the wrong strongest line. They grow fast as a gap narrows, so any error in the gap shows in them, and a laser of 2.33 eV that is near the real gap, or above it, gives other strengths, by resonance."]}, "run_times": {"this_property": ["r²SCAN DFPT Γ-point phonons, permittivity and Born charges with their ground state (18 atoms, 40 k-points, further k-points of its own for the field's response): 80 s on 16 vCPUs (AMD EPYC).", "r²SCAN DFPT Raman tensors and χ⁽²⁾ with their ground state (18 atoms, 24 k-points, further k-points of its own for the field's response): 3.6 min on 16 vCPUs (AMD EPYC).", "Together these used 79 vCPU-minutes."]}}